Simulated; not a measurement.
{"series": "H beside N on the O site of amorphous InGaZnO₄ in a stack of amorphous Al₂O₃ on amorphous InGaZnO₄, by its depth at interface 1, amorphous InGaZnO₄ under amorphous Al₂O₃", "what_changes": "its depth, and with it the local bonds and strain, which differ from site to site", "about": "These values are gathered from the members' own records, and the series may have further members that aren't given here. A pair of members is compared in the methods that have both. The methods disagree on it if two put it in opposite orders, each by more than any stated margin, and it's otherwise too close to tell if one is within that margin. Signs are counted likewise. A percentage is null where the mean size is within the margin. Agreement between methods doesn't show that they're right.", "quantities": [{"quantity": "the binding energy against the free atoms or radicals, in eV, with the Fermi level at mid-gap in amorphous InGaZnO₄", "methods_and_checks": ["Plane-wave PAW DFT, with waves that fade out about a cutoff of 510 eV and end at 561, the one k-point (¼, ¼, ¼) and 0.01 eV of Gaussian smearing. The meta-GGA r²SCAN and the screened hybrid HSE06 each relaxed all the atoms, at a fixed lattice. The learned potential PET-MAD proposed the forms. Each defect is in its lowest held charge, and a group such as OH is whole unless a note says otherwise. A layer's band edges are calculated apart, in the same functional on a k-mesh, and lined up by the potential at its inner atoms. They are the bulk material's, and lack a thin layer's confinement, though a monolayer's are those of the lone sheet. A crystal's have r²SCAN's shift from spin–orbit coupling, which nothing else has, and a glass's lie in the tails of its bands. Against 10 measured activation energies of H₂'s reaction with dangling bonds and of the H's loss, with zero-point terms, HSE06 was 0.35 eV off on average (16% of their size). That missed our marks, but beat predicting no change between like cases. The others' mean misses were: HISS 0.36 eV (17%), r²SCAN 0.39 eV (18%). At the Si and Ge of a channel, its barriers counted from H₂ in the gas were on average 0.33 eV too low (21%), and its energies to free an H atom 0.48 eV too high (18%). Some of the measured barriers count from H₂ dissolved in the oxide, which could move that first error by 0.1 eV (6%) either way. Those are all in Si, SiGe, SiC or SiO₂, and no other material's, passivant's or step's energy was checked. r²SCAN's anharmonic X–H stretches were on average 2.6% from 12 measured ones, some of them on free surfaces. That failed our check, as it did no better between like cases than predicting no change. Against 10 measured levels of dangling bonds at Si and SiC under SiO₂, HSE06 was 0.58 eV off on average (28% of the gap). That failed our check, as it did no better between like cases than predicting no change. On Si its +1/0 levels were on average 0.31 eV too low (28%), and its 0/−1 levels 0.13 eV too high (12%). On SiC those of a C adatom over a second-layer C, which may not be the measured centre, were 2.01 eV too high (62%). Against 46 measured levels of main-group defects in bulk crystals, placed in the middle of such stacks' channels, HSE06 gave a value for 43, and was 0.13 eV off on average (7% of the gap). That missed our marks, but beat predicting no change between like cases. Against 24 measured levels of transition metals placed likewise, HSE06 was 0.18 eV off on average (13% of the gap). That passed our check. Against 9 measured levels in insulators, which are less surely assigned, HSE06 gave a value for 7, and was 0.54 eV off on average (8% of the insulator's calculated gap), mostly too low. That missed our marks, but beat predicting no change between like cases. Against 36 measured valence offsets at insulators, HSE06 was 0.73 eV off on average (36% of their size), mostly too low. That missed our marks, but beat predicting no change between like cases. HSE06's isotropic hyperfine couplings were a median of 22% from 9 measured ones. That missed our marks, but beat predicting no change between like cases."], "members": [{"member": "at a depth of 0.2 Å (O216, which was bonded to one Al, one Ga and one Zn)", "note": "At mid-gap HSE06 has the charge +5 when bare, and +6 with the passivant. In HSE06's charge +6, +5, +4, +3 and +1 the passivant isn't bonded to N271, as it is in the rest. A level between the two sorts moves the passivant, which may have a barrier. Bare: In HSE06 these atoms have left their sites in the clean stack, by up to 3.7 Å: in charge +5, N271, Ga6, O246 and O266; in charge +4, N271, Ga6, Zn60, O246 and O266; in charge +3 and +2, O266. The energies and levels of such a charge include that rearrangement. Bare: In charge +4 the atoms ended in different forms in HSE06 and r²SCAN, so part of their difference is one of structure. Bare: In HSE06's charge +4 the stack has rebonded well beyond the defect, and an atom over 5 Å away has moved by over 1 Å. Its energy and levels include that rearrangement. With the passivant: In HSE06 these atoms have left their sites in the clean stack, by up to 3.7 Å: in charge +6 and +5, N271, Ga6, Zn60, O246 and O266; in charge +4, N271, Ga6, Zn60, O224, O246 and O266; in charge +3, O266; in charge +2, N271 and O246. The energies and levels of such a charge include that rearrangement. With the passivant: In charge +6 the atoms ended in different forms in HSE06 and r²SCAN, so part of their difference is one of structure. With the passivant: In HSE06's charge +6, +5 and +4 the stack has rebonded well beyond the defect, and an atom over 5 Å away has moved by over 1 Å. Its energy and levels include that rearrangement. ", "r²SCAN": 2.79}, {"member": "at a depth of 2.5 Å (O74, which was bonded to two Ga and one Zn)", "note": "At mid-gap HSE06 has the charge +5 when bare, and +6 with the passivant. In HSE06's charge +6, +5, +4, +3 and +2 the passivant isn't bonded to N271, as it is in the rest. A level between the two sorts moves the passivant, which may have a barrier. Bare: In HSE06 these atoms have left their sites in the clean stack, by up to 3.0 Å: in charge +5 and +4, Zn60, O81 and O140; in charge +3, N271 and O81; in charge +2 and +1, O81. The energies and levels of such a charge include that rearrangement. Bare: In HSE06's charge +5 and +4 the stack has rebonded well beyond the defect, and an atom over 5 Å away has moved by over 1 Å. Its energy and levels include that rearrangement. With the passivant: In HSE06 these atoms have left their sites in the clean stack, by up to 3.1 Å: in charge +6, +5 and +4, Zn60, O81 and O140; in charge +3 and +2, O81. The energies and levels of such a charge include that rearrangement. With the passivant: In HSE06's charge +6, +5 and +4 the stack has rebonded well beyond the defect, and an atom over 5 Å away has moved by over 1 Å. Its energy and levels include that rearrangement. With the passivant: In HSE06 the far atoms' potential fits the model of charge +6 and +5 poorly, so its correction is less sure."}, {"member": "at a depth of 6.5 Å (O75, which was bonded to two In and two Zn)", "note": "At mid-gap HSE06 has the charge +5 when bare, and +6 with the passivant. In HSE06's charge +6, +5, +4, +3, +2 and 0 the passivant isn't bonded to N271, as it is in the rest. A level between the two sorts moves the passivant, which may have a barrier. This site's other passivants may count from the higher form, so their energies needn't compare with these. Bare: In HSE06 these atoms have left their sites in the clean stack, by up to 2.7 Å: in charge +5, N271, Ga6, Zn41 and O266; in charge +4, N271 and O224; in charge +3, +2 and +1, N271, Zn41 and O224. The energies and levels of such a charge include that rearrangement. With the passivant: In HSE06 these atoms have left their sites in the clean stack, by up to 3.1 Å: in charge +6 and +5, N271, Ga6, Zn41 and O266; in charge +4, +3 and +2, N271, Zn41 and O224. The energies and levels of such a charge include that rearrangement. With the passivant: In HSE06's charge +5, +4 and +3 the stack has rebonded well beyond the defect, and an atom over 5 Å away has moved by over 1 Å. Its energy and levels include that rearrangement. "}]}, {"quantity": "the energy that passivation takes up, in eV, with atoms exchanged with their elements and the Fermi level at mid-gap in amorphous InGaZnO₄", "methods_and_checks": ["Plane-wave PAW DFT, with waves that fade out about a cutoff of 510 eV and end at 561, the one k-point (¼, ¼, ¼) and 0.01 eV of Gaussian smearing. The meta-GGA r²SCAN and the screened hybrid HSE06 each relaxed all the atoms, at a fixed lattice. The learned potential PET-MAD proposed the forms. Each defect is in its lowest held charge, and a group such as OH is whole unless a note says otherwise. A layer's band edges are calculated apart, in the same functional on a k-mesh, and lined up by the potential at its inner atoms. They are the bulk material's, and lack a thin layer's confinement, though a monolayer's are those of the lone sheet. A crystal's have r²SCAN's shift from spin–orbit coupling, which nothing else has, and a glass's lie in the tails of its bands. Against 10 measured activation energies of H₂'s reaction with dangling bonds and of the H's loss, with zero-point terms, HSE06 was 0.35 eV off on average (16% of their size). That missed our marks, but beat predicting no change between like cases. The others' mean misses were: HISS 0.36 eV (17%), r²SCAN 0.39 eV (18%). At the Si and Ge of a channel, its barriers counted from H₂ in the gas were on average 0.33 eV too low (21%), and its energies to free an H atom 0.48 eV too high (18%). Some of the measured barriers count from H₂ dissolved in the oxide, which could move that first error by 0.1 eV (6%) either way. Those are all in Si, SiGe, SiC or SiO₂, and no other material's, passivant's or step's energy was checked. r²SCAN's anharmonic X–H stretches were on average 2.6% from 12 measured ones, some of them on free surfaces. That failed our check, as it did no better between like cases than predicting no change. Against 10 measured levels of dangling bonds at Si and SiC under SiO₂, HSE06 was 0.58 eV off on average (28% of the gap). That failed our check, as it did no better between like cases than predicting no change. On Si its +1/0 levels were on average 0.31 eV too low (28%), and its 0/−1 levels 0.13 eV too high (12%). On SiC those of a C adatom over a second-layer C, which may not be the measured centre, were 2.01 eV too high (62%). Against 46 measured levels of main-group defects in bulk crystals, placed in the middle of such stacks' channels, HSE06 gave a value for 43, and was 0.13 eV off on average (7% of the gap). That missed our marks, but beat predicting no change between like cases. Against 24 measured levels of transition metals placed likewise, HSE06 was 0.18 eV off on average (13% of the gap). That passed our check. Against 9 measured levels in insulators, which are less surely assigned, HSE06 gave a value for 7, and was 0.54 eV off on average (8% of the insulator's calculated gap), mostly too low. That missed our marks, but beat predicting no change between like cases. Against 36 measured valence offsets at insulators, HSE06 was 0.73 eV off on average (36% of their size), mostly too low. That missed our marks, but beat predicting no change between like cases. HSE06's isotropic hyperfine couplings were a median of 22% from 9 measured ones. That missed our marks, but beat predicting no change between like cases."], "members": [{"member": "at a depth of 0.2 Å (O216, which was bonded to one Al, one Ga and one Zn)", "note": "At mid-gap HSE06 has the charge +5 when bare, and +6 with the passivant. In HSE06's charge +6, +5, +4, +3 and +1 the passivant isn't bonded to N271, as it is in the rest. A level between the two sorts moves the passivant, which may have a barrier. Bare: In HSE06 these atoms have left their sites in the clean stack, by up to 3.7 Å: in charge +5, N271, Ga6, O246 and O266; in charge +4, N271, Ga6, Zn60, O246 and O266; in charge +3 and +2, O266. The energies and levels of such a charge include that rearrangement. Bare: In charge +4 the atoms ended in different forms in HSE06 and r²SCAN, so part of their difference is one of structure. Bare: In HSE06's charge +4 the stack has rebonded well beyond the defect, and an atom over 5 Å away has moved by over 1 Å. Its energy and levels include that rearrangement. With the passivant: In HSE06 these atoms have left their sites in the clean stack, by up to 3.7 Å: in charge +6 and +5, N271, Ga6, Zn60, O246 and O266; in charge +4, N271, Ga6, Zn60, O224, O246 and O266; in charge +3, O266; in charge +2, N271 and O246. The energies and levels of such a charge include that rearrangement. With the passivant: In charge +6 the atoms ended in different forms in HSE06 and r²SCAN, so part of their difference is one of structure. With the passivant: In HSE06's charge +6, +5 and +4 the stack has rebonded well beyond the defect, and an atom over 5 Å away has moved by over 1 Å. Its energy and levels include that rearrangement. "}, {"member": "at a depth of 2.5 Å (O74, which was bonded to two Ga and one Zn)", "note": "At mid-gap HSE06 has the charge +5 when bare, and +6 with the passivant. In HSE06's charge +6, +5, +4, +3 and +2 the passivant isn't bonded to N271, as it is in the rest. A level between the two sorts moves the passivant, which may have a barrier. Bare: In HSE06 these atoms have left their sites in the clean stack, by up to 3.0 Å: in charge +5 and +4, Zn60, O81 and O140; in charge +3, N271 and O81; in charge +2 and +1, O81. The energies and levels of such a charge include that rearrangement. Bare: In HSE06's charge +5 and +4 the stack has rebonded well beyond the defect, and an atom over 5 Å away has moved by over 1 Å. Its energy and levels include that rearrangement. With the passivant: In HSE06 these atoms have left their sites in the clean stack, by up to 3.1 Å: in charge +6, +5 and +4, Zn60, O81 and O140; in charge +3 and +2, O81. The energies and levels of such a charge include that rearrangement. With the passivant: In HSE06's charge +6, +5 and +4 the stack has rebonded well beyond the defect, and an atom over 5 Å away has moved by over 1 Å. Its energy and levels include that rearrangement. With the passivant: In HSE06 the far atoms' potential fits the model of charge +6 and +5 poorly, so its correction is less sure."}, {"member": "at a depth of 6.5 Å (O75, which was bonded to two In and two Zn)", "note": "At mid-gap HSE06 has the charge +5 when bare, and +6 with the passivant. In HSE06's charge +6, +5, +4, +3, +2 and 0 the passivant isn't bonded to N271, as it is in the rest. A level between the two sorts moves the passivant, which may have a barrier. This site's other passivants may count from the higher form, so their energies needn't compare with these. Bare: In HSE06 these atoms have left their sites in the clean stack, by up to 2.7 Å: in charge +5, N271, Ga6, Zn41 and O266; in charge +4, N271 and O224; in charge +3, +2 and +1, N271, Zn41 and O224. The energies and levels of such a charge include that rearrangement. With the passivant: In HSE06 these atoms have left their sites in the clean stack, by up to 3.1 Å: in charge +6 and +5, N271, Ga6, Zn41 and O266; in charge +4, +3 and +2, N271, Zn41 and O224. The energies and levels of such a charge include that rearrangement. With the passivant: In HSE06's charge +5, +4 and +3 the stack has rebonded well beyond the defect, and an atom over 5 Å away has moved by over 1 Å. Its energy and levels include that rearrangement. "}]}, {"quantity": "the level +6/+5 with the passivant, in eV over the valence edge of amorphous InGaZnO₄", "methods_and_checks": ["Plane-wave PAW DFT, with waves that fade out about a cutoff of 510 eV and end at 561, the one k-point (¼, ¼, ¼) and 0.01 eV of Gaussian smearing. The meta-GGA r²SCAN and the screened hybrid HSE06 each relaxed all the atoms, at a fixed lattice. The learned potential PET-MAD proposed the forms. Each defect is in its lowest held charge, and a group such as OH is whole unless a note says otherwise. A layer's band edges are calculated apart, in the same functional on a k-mesh, and lined up by the potential at its inner atoms. They are the bulk material's, and lack a thin layer's confinement, though a monolayer's are those of the lone sheet. A crystal's have r²SCAN's shift from spin–orbit coupling, which nothing else has, and a glass's lie in the tails of its bands. Against 10 measured activation energies of H₂'s reaction with dangling bonds and of the H's loss, with zero-point terms, HSE06 was 0.35 eV off on average (16% of their size). That missed our marks, but beat predicting no change between like cases. The others' mean misses were: HISS 0.36 eV (17%), r²SCAN 0.39 eV (18%). At the Si and Ge of a channel, its barriers counted from H₂ in the gas were on average 0.33 eV too low (21%), and its energies to free an H atom 0.48 eV too high (18%). Some of the measured barriers count from H₂ dissolved in the oxide, which could move that first error by 0.1 eV (6%) either way. Those are all in Si, SiGe, SiC or SiO₂, and no other material's, passivant's or step's energy was checked. r²SCAN's anharmonic X–H stretches were on average 2.6% from 12 measured ones, some of them on free surfaces. That failed our check, as it did no better between like cases than predicting no change. Against 10 measured levels of dangling bonds at Si and SiC under SiO₂, HSE06 was 0.58 eV off on average (28% of the gap). That failed our check, as it did no better between like cases than predicting no change. On Si its +1/0 levels were on average 0.31 eV too low (28%), and its 0/−1 levels 0.13 eV too high (12%). On SiC those of a C adatom over a second-layer C, which may not be the measured centre, were 2.01 eV too high (62%). Against 46 measured levels of main-group defects in bulk crystals, placed in the middle of such stacks' channels, HSE06 gave a value for 43, and was 0.13 eV off on average (7% of the gap). That missed our marks, but beat predicting no change between like cases. Against 24 measured levels of transition metals placed likewise, HSE06 was 0.18 eV off on average (13% of the gap). That passed our check. Against 9 measured levels in insulators, which are less surely assigned, HSE06 gave a value for 7, and was 0.54 eV off on average (8% of the insulator's calculated gap), mostly too low. That missed our marks, but beat predicting no change between like cases. Against 36 measured valence offsets at insulators, HSE06 was 0.73 eV off on average (36% of their size), mostly too low. That missed our marks, but beat predicting no change between like cases. HSE06's isotropic hyperfine couplings were a median of 22% from 9 measured ones. That missed our marks, but beat predicting no change between like cases."], "members": [{"member": "at a depth of 0.2 Å (O216, which was bonded to one Al, one Ga and one Zn)", "note": "In HSE06's charge +6, +5, +4, +3 and +1 the passivant isn't bonded to N271, as it is in the rest. A level between the two sorts moves the passivant, which may have a barrier. Bare: In HSE06 these atoms have left their sites in the clean stack, by up to 3.7 Å: in charge +5, N271, Ga6, O246 and O266; in charge +4, N271, Ga6, Zn60, O246 and O266; in charge +3 and +2, O266. The energies and levels of such a charge include that rearrangement. Bare: In charge +4 the atoms ended in different forms in HSE06 and r²SCAN, so part of their difference is one of structure. Bare: In HSE06's charge +4 the stack has rebonded well beyond the defect, and an atom over 5 Å away has moved by over 1 Å. Its energy and levels include that rearrangement. With the passivant: In HSE06 these atoms have left their sites in the clean stack, by up to 3.7 Å: in charge +6 and +5, N271, Ga6, Zn60, O246 and O266; in charge +4, N271, Ga6, Zn60, O224, O246 and O266; in charge +3, O266; in charge +2, N271 and O246. The energies and levels of such a charge include that rearrangement. With the passivant: In charge +6 the atoms ended in different forms in HSE06 and r²SCAN, so part of their difference is one of structure. With the passivant: In HSE06's charge +6, +5 and +4 the stack has rebonded well beyond the defect, and an atom over 5 Å away has moved by over 1 Å. Its energy and levels include that rearrangement. "}, {"member": "at a depth of 2.5 Å (O74, which was bonded to two Ga and one Zn)", "note": "In HSE06's charge +6, +5, +4, +3 and +2 the passivant isn't bonded to N271, as it is in the rest. A level between the two sorts moves the passivant, which may have a barrier. Bare: In HSE06 these atoms have left their sites in the clean stack, by up to 3.0 Å: in charge +5 and +4, Zn60, O81 and O140; in charge +3, N271 and O81; in charge +2 and +1, O81. The energies and levels of such a charge include that rearrangement. Bare: In HSE06's charge +5 and +4 the stack has rebonded well beyond the defect, and an atom over 5 Å away has moved by over 1 Å. Its energy and levels include that rearrangement. With the passivant: In HSE06 these atoms have left their sites in the clean stack, by up to 3.1 Å: in charge +6, +5 and +4, Zn60, O81 and O140; in charge +3 and +2, O81. The energies and levels of such a charge include that rearrangement. With the passivant: In HSE06's charge +6, +5 and +4 the stack has rebonded well beyond the defect, and an atom over 5 Å away has moved by over 1 Å. Its energy and levels include that rearrangement. With the passivant: In HSE06 the far atoms' potential fits the model of charge +6 and +5 poorly, so its correction is less sure.", "HSE06": 1.42, "HISS": 1.92, "TASK": 0.55, "r²SCAN": 0.5}, {"member": "at a depth of 6.5 Å (O75, which was bonded to two In and two Zn)", "note": "In HSE06 these two charges are never the lowest together. In HSE06's charge +6, +5, +4, +3, +2 and 0 the passivant isn't bonded to N271, as it is in the rest. A level between the two sorts moves the passivant, which may have a barrier. This site's other passivants may count from the higher form, so their energies needn't compare with these. Bare: In HSE06 these atoms have left their sites in the clean stack, by up to 2.7 Å: in charge +5, N271, Ga6, Zn41 and O266; in charge +4, N271 and O224; in charge +3, +2 and +1, N271, Zn41 and O224. The energies and levels of such a charge include that rearrangement. With the passivant: In HSE06 these atoms have left their sites in the clean stack, by up to 3.1 Å: in charge +6 and +5, N271, Ga6, Zn41 and O266; in charge +4, +3 and +2, N271, Zn41 and O224. The energies and levels of such a charge include that rearrangement. With the passivant: In HSE06's charge +5, +4 and +3 the stack has rebonded well beyond the defect, and an atom over 5 Å away has moved by over 1 Å. Its energy and levels include that rearrangement. "}]}, {"quantity": "the level +5/+4 with the passivant, in eV over the valence edge of amorphous InGaZnO₄", "methods_and_checks": ["Plane-wave PAW DFT, with waves that fade out about a cutoff of 510 eV and end at 561, the one k-point (¼, ¼, ¼) and 0.01 eV of Gaussian smearing. The meta-GGA r²SCAN and the screened hybrid HSE06 each relaxed all the atoms, at a fixed lattice. The learned potential PET-MAD proposed the forms. Each defect is in its lowest held charge, and a group such as OH is whole unless a note says otherwise. A layer's band edges are calculated apart, in the same functional on a k-mesh, and lined up by the potential at its inner atoms. They are the bulk material's, and lack a thin layer's confinement, though a monolayer's are those of the lone sheet. A crystal's have r²SCAN's shift from spin–orbit coupling, which nothing else has, and a glass's lie in the tails of its bands. Against 10 measured activation energies of H₂'s reaction with dangling bonds and of the H's loss, with zero-point terms, HSE06 was 0.35 eV off on average (16% of their size). That missed our marks, but beat predicting no change between like cases. The others' mean misses were: HISS 0.36 eV (17%), r²SCAN 0.39 eV (18%). At the Si and Ge of a channel, its barriers counted from H₂ in the gas were on average 0.33 eV too low (21%), and its energies to free an H atom 0.48 eV too high (18%). Some of the measured barriers count from H₂ dissolved in the oxide, which could move that first error by 0.1 eV (6%) either way. Those are all in Si, SiGe, SiC or SiO₂, and no other material's, passivant's or step's energy was checked. r²SCAN's anharmonic X–H stretches were on average 2.6% from 12 measured ones, some of them on free surfaces. That failed our check, as it did no better between like cases than predicting no change. Against 10 measured levels of dangling bonds at Si and SiC under SiO₂, HSE06 was 0.58 eV off on average (28% of the gap). That failed our check, as it did no better between like cases than predicting no change. On Si its +1/0 levels were on average 0.31 eV too low (28%), and its 0/−1 levels 0.13 eV too high (12%). On SiC those of a C adatom over a second-layer C, which may not be the measured centre, were 2.01 eV too high (62%). Against 46 measured levels of main-group defects in bulk crystals, placed in the middle of such stacks' channels, HSE06 gave a value for 43, and was 0.13 eV off on average (7% of the gap). That missed our marks, but beat predicting no change between like cases. Against 24 measured levels of transition metals placed likewise, HSE06 was 0.18 eV off on average (13% of the gap). That passed our check. Against 9 measured levels in insulators, which are less surely assigned, HSE06 gave a value for 7, and was 0.54 eV off on average (8% of the insulator's calculated gap), mostly too low. That missed our marks, but beat predicting no change between like cases. Against 36 measured valence offsets at insulators, HSE06 was 0.73 eV off on average (36% of their size), mostly too low. That missed our marks, but beat predicting no change between like cases. HSE06's isotropic hyperfine couplings were a median of 22% from 9 measured ones. That missed our marks, but beat predicting no change between like cases."], "members": [{"member": "at a depth of 0.2 Å (O216, which was bonded to one Al, one Ga and one Zn)", "note": "In HSE06 these two charges are never the lowest together. In HSE06's charge +6, +5, +4, +3 and +1 the passivant isn't bonded to N271, as it is in the rest. A level between the two sorts moves the passivant, which may have a barrier. Bare: In HSE06 these atoms have left their sites in the clean stack, by up to 3.7 Å: in charge +5, N271, Ga6, O246 and O266; in charge +4, N271, Ga6, Zn60, O246 and O266; in charge +3 and +2, O266. The energies and levels of such a charge include that rearrangement. Bare: In charge +4 the atoms ended in different forms in HSE06 and r²SCAN, so part of their difference is one of structure. Bare: In HSE06's charge +4 the stack has rebonded well beyond the defect, and an atom over 5 Å away has moved by over 1 Å. Its energy and levels include that rearrangement. With the passivant: In HSE06 these atoms have left their sites in the clean stack, by up to 3.7 Å: in charge +6 and +5, N271, Ga6, Zn60, O246 and O266; in charge +4, N271, Ga6, Zn60, O224, O246 and O266; in charge +3, O266; in charge +2, N271 and O246. The energies and levels of such a charge include that rearrangement. With the passivant: In charge +6 the atoms ended in different forms in HSE06 and r²SCAN, so part of their difference is one of structure. With the passivant: In HSE06's charge +6, +5 and +4 the stack has rebonded well beyond the defect, and an atom over 5 Å away has moved by over 1 Å. Its energy and levels include that rearrangement. "}, {"member": "at a depth of 2.5 Å (O74, which was bonded to two Ga and one Zn)", "note": "In HSE06 these two charges are never the lowest together. In HSE06's charge +6, +5, +4, +3 and +2 the passivant isn't bonded to N271, as it is in the rest. A level between the two sorts moves the passivant, which may have a barrier. Bare: In HSE06 these atoms have left their sites in the clean stack, by up to 3.0 Å: in charge +5 and +4, Zn60, O81 and O140; in charge +3, N271 and O81; in charge +2 and +1, O81. The energies and levels of such a charge include that rearrangement. Bare: In HSE06's charge +5 and +4 the stack has rebonded well beyond the defect, and an atom over 5 Å away has moved by over 1 Å. Its energy and levels include that rearrangement. With the passivant: In HSE06 these atoms have left their sites in the clean stack, by up to 3.1 Å: in charge +6, +5 and +4, Zn60, O81 and O140; in charge +3 and +2, O81. The energies and levels of such a charge include that rearrangement. With the passivant: In HSE06's charge +6, +5 and +4 the stack has rebonded well beyond the defect, and an atom over 5 Å away has moved by over 1 Å. Its energy and levels include that rearrangement. With the passivant: In HSE06 the far atoms' potential fits the model of charge +6 and +5 poorly, so its correction is less sure.", "HSE06": 2.11, "HISS": 2.79, "TASK": 1.29, "r²SCAN": 1.19}, {"member": "at a depth of 6.5 Å (O75, which was bonded to two In and two Zn)", "note": "In HSE06 these two charges are never the lowest together. In HSE06's charge +6, +5, +4, +3, +2 and 0 the passivant isn't bonded to N271, as it is in the rest. A level between the two sorts moves the passivant, which may have a barrier. This site's other passivants may count from the higher form, so their energies needn't compare with these. Bare: In HSE06 these atoms have left their sites in the clean stack, by up to 2.7 Å: in charge +5, N271, Ga6, Zn41 and O266; in charge +4, N271 and O224; in charge +3, +2 and +1, N271, Zn41 and O224. The energies and levels of such a charge include that rearrangement. With the passivant: In HSE06 these atoms have left their sites in the clean stack, by up to 3.1 Å: in charge +6 and +5, N271, Ga6, Zn41 and O266; in charge +4, +3 and +2, N271, Zn41 and O224. The energies and levels of such a charge include that rearrangement. With the passivant: In HSE06's charge +5, +4 and +3 the stack has rebonded well beyond the defect, and an atom over 5 Å away has moved by over 1 Å. Its energy and levels include that rearrangement. ", "TASK": 0.05}]}, {"quantity": "the level +5/0 with the passivant, in eV over the valence edge of amorphous InGaZnO₄", "methods_and_checks": ["Plane-wave PAW DFT, with waves that fade out about a cutoff of 510 eV and end at 561, the one k-point (¼, ¼, ¼) and 0.01 eV of Gaussian smearing. The meta-GGA r²SCAN and the screened hybrid HSE06 each relaxed all the atoms, at a fixed lattice. The learned potential PET-MAD proposed the forms. Each defect is in its lowest held charge, and a group such as OH is whole unless a note says otherwise. A layer's band edges are calculated apart, in the same functional on a k-mesh, and lined up by the potential at its inner atoms. They are the bulk material's, and lack a thin layer's confinement, though a monolayer's are those of the lone sheet. A crystal's have r²SCAN's shift from spin–orbit coupling, which nothing else has, and a glass's lie in the tails of its bands. Against 10 measured activation energies of H₂'s reaction with dangling bonds and of the H's loss, with zero-point terms, HSE06 was 0.35 eV off on average (16% of their size). That missed our marks, but beat predicting no change between like cases. The others' mean misses were: HISS 0.36 eV (17%), r²SCAN 0.39 eV (18%). At the Si and Ge of a channel, its barriers counted from H₂ in the gas were on average 0.33 eV too low (21%), and its energies to free an H atom 0.48 eV too high (18%). Some of the measured barriers count from H₂ dissolved in the oxide, which could move that first error by 0.1 eV (6%) either way. Those are all in Si, SiGe, SiC or SiO₂, and no other material's, passivant's or step's energy was checked. r²SCAN's anharmonic X–H stretches were on average 2.6% from 12 measured ones, some of them on free surfaces. That failed our check, as it did no better between like cases than predicting no change. Against 10 measured levels of dangling bonds at Si and SiC under SiO₂, HSE06 was 0.58 eV off on average (28% of the gap). That failed our check, as it did no better between like cases than predicting no change. On Si its +1/0 levels were on average 0.31 eV too low (28%), and its 0/−1 levels 0.13 eV too high (12%). On SiC those of a C adatom over a second-layer C, which may not be the measured centre, were 2.01 eV too high (62%). Against 46 measured levels of main-group defects in bulk crystals, placed in the middle of such stacks' channels, HSE06 gave a value for 43, and was 0.13 eV off on average (7% of the gap). That missed our marks, but beat predicting no change between like cases. Against 24 measured levels of transition metals placed likewise, HSE06 was 0.18 eV off on average (13% of the gap). That passed our check. Against 9 measured levels in insulators, which are less surely assigned, HSE06 gave a value for 7, and was 0.54 eV off on average (8% of the insulator's calculated gap), mostly too low. That missed our marks, but beat predicting no change between like cases. Against 36 measured valence offsets at insulators, HSE06 was 0.73 eV off on average (36% of their size), mostly too low. That missed our marks, but beat predicting no change between like cases. HSE06's isotropic hyperfine couplings were a median of 22% from 9 measured ones. That missed our marks, but beat predicting no change between like cases."], "members": [{"member": "at a depth of 0.2 Å (O216, which was bonded to one Al, one Ga and one Zn)", "note": "In HSE06's charge +6, +5, +4, +3 and +1 the passivant isn't bonded to N271, as it is in the rest. A level between the two sorts moves the passivant, which may have a barrier. Bare: In HSE06 these atoms have left their sites in the clean stack, by up to 3.7 Å: in charge +5, N271, Ga6, O246 and O266; in charge +4, N271, Ga6, Zn60, O246 and O266; in charge +3 and +2, O266. The energies and levels of such a charge include that rearrangement. Bare: In charge +4 the atoms ended in different forms in HSE06 and r²SCAN, so part of their difference is one of structure. Bare: In HSE06's charge +4 the stack has rebonded well beyond the defect, and an atom over 5 Å away has moved by over 1 Å. Its energy and levels include that rearrangement. With the passivant: In HSE06 these atoms have left their sites in the clean stack, by up to 3.7 Å: in charge +6 and +5, N271, Ga6, Zn60, O246 and O266; in charge +4, N271, Ga6, Zn60, O224, O246 and O266; in charge +3, O266; in charge +2, N271 and O246. The energies and levels of such a charge include that rearrangement. With the passivant: In charge +6 the atoms ended in different forms in HSE06 and r²SCAN, so part of their difference is one of structure. With the passivant: In HSE06's charge +6, +5 and +4 the stack has rebonded well beyond the defect, and an atom over 5 Å away has moved by over 1 Å. Its energy and levels include that rearrangement. ", "HSE06": 1.8, "HISS": 2.35, "TASK": 0.79, "r²SCAN": 0.85}, {"member": "at a depth of 2.5 Å (O74, which was bonded to two Ga and one Zn)", "note": "In HSE06's charge +6, +5, +4, +3 and +2 the passivant isn't bonded to N271, as it is in the rest. A level between the two sorts moves the passivant, which may have a barrier. Bare: In HSE06 these atoms have left their sites in the clean stack, by up to 3.0 Å: in charge +5 and +4, Zn60, O81 and O140; in charge +3, N271 and O81; in charge +2 and +1, O81. The energies and levels of such a charge include that rearrangement. Bare: In HSE06's charge +5 and +4 the stack has rebonded well beyond the defect, and an atom over 5 Å away has moved by over 1 Å. Its energy and levels include that rearrangement. With the passivant: In HSE06 these atoms have left their sites in the clean stack, by up to 3.1 Å: in charge +6, +5 and +4, Zn60, O81 and O140; in charge +3 and +2, O81. The energies and levels of such a charge include that rearrangement. With the passivant: In HSE06's charge +6, +5 and +4 the stack has rebonded well beyond the defect, and an atom over 5 Å away has moved by over 1 Å. Its energy and levels include that rearrangement. With the passivant: In HSE06 the far atoms' potential fits the model of charge +6 and +5 poorly, so its correction is less sure.", "HSE06": 1.58, "HISS": 2.1, "TASK": 0.55, "r²SCAN": 0.62}], "agreement": {"margin": 0.05, "HISS against HSE06": {"on_each_member's_sign": {"agree": 2, "disagree": 0}, "on_each_pair's_order": {"agree": 1, "disagree": 0}, "mean_difference": 0.535, "mean_absolute_difference_as_percent_of_the_mean_size": 31.7, "mean_absolute_difference_in_changes_between_members_as_percent_of_their_mean_size": 13.6}, "TASK against HSE06": {"on_each_member's_sign": {"agree": 2, "disagree": 0}, "on_each_pair's_order": {"agree": 1, "disagree": 0}, "mean_difference": -1.02, "mean_absolute_difference_as_percent_of_the_mean_size": 60.4, "mean_absolute_difference_in_changes_between_members_as_percent_of_their_mean_size": 9.1}, "r²SCAN against HSE06": {"on_each_member's_sign": {"agree": 2, "disagree": 0}, "on_each_pair's_order": {"agree": 1, "disagree": 0}, "mean_difference": -0.955, "mean_absolute_difference_as_percent_of_the_mean_size": 56.5, "mean_absolute_difference_in_changes_between_members_as_percent_of_their_mean_size": 4.5}}}, {"quantity": "the level +4/+3 with the passivant, in eV over the valence edge of amorphous InGaZnO₄", "methods_and_checks": ["Plane-wave PAW DFT, with waves that fade out about a cutoff of 510 eV and end at 561, the one k-point (¼, ¼, ¼) and 0.01 eV of Gaussian smearing. The meta-GGA r²SCAN and the screened hybrid HSE06 each relaxed all the atoms, at a fixed lattice. The learned potential PET-MAD proposed the forms. Each defect is in its lowest held charge, and a group such as OH is whole unless a note says otherwise. A layer's band edges are calculated apart, in the same functional on a k-mesh, and lined up by the potential at its inner atoms. They are the bulk material's, and lack a thin layer's confinement, though a monolayer's are those of the lone sheet. A crystal's have r²SCAN's shift from spin–orbit coupling, which nothing else has, and a glass's lie in the tails of its bands. Against 10 measured activation energies of H₂'s reaction with dangling bonds and of the H's loss, with zero-point terms, HSE06 was 0.35 eV off on average (16% of their size). That missed our marks, but beat predicting no change between like cases. The others' mean misses were: HISS 0.36 eV (17%), r²SCAN 0.39 eV (18%). At the Si and Ge of a channel, its barriers counted from H₂ in the gas were on average 0.33 eV too low (21%), and its energies to free an H atom 0.48 eV too high (18%). Some of the measured barriers count from H₂ dissolved in the oxide, which could move that first error by 0.1 eV (6%) either way. Those are all in Si, SiGe, SiC or SiO₂, and no other material's, passivant's or step's energy was checked. r²SCAN's anharmonic X–H stretches were on average 2.6% from 12 measured ones, some of them on free surfaces. That failed our check, as it did no better between like cases than predicting no change. Against 10 measured levels of dangling bonds at Si and SiC under SiO₂, HSE06 was 0.58 eV off on average (28% of the gap). That failed our check, as it did no better between like cases than predicting no change. On Si its +1/0 levels were on average 0.31 eV too low (28%), and its 0/−1 levels 0.13 eV too high (12%). On SiC those of a C adatom over a second-layer C, which may not be the measured centre, were 2.01 eV too high (62%). Against 46 measured levels of main-group defects in bulk crystals, placed in the middle of such stacks' channels, HSE06 gave a value for 43, and was 0.13 eV off on average (7% of the gap). That missed our marks, but beat predicting no change between like cases. Against 24 measured levels of transition metals placed likewise, HSE06 was 0.18 eV off on average (13% of the gap). That passed our check. Against 9 measured levels in insulators, which are less surely assigned, HSE06 gave a value for 7, and was 0.54 eV off on average (8% of the insulator's calculated gap), mostly too low. That missed our marks, but beat predicting no change between like cases. Against 36 measured valence offsets at insulators, HSE06 was 0.73 eV off on average (36% of their size), mostly too low. That missed our marks, but beat predicting no change between like cases. HSE06's isotropic hyperfine couplings were a median of 22% from 9 measured ones. That missed our marks, but beat predicting no change between like cases."], "members": [{"member": "at a depth of 0.2 Å (O216, which was bonded to one Al, one Ga and one Zn)", "note": "In HSE06 these two charges are never the lowest together. In HSE06's charge +6, +5, +4, +3 and +1 the passivant isn't bonded to N271, as it is in the rest. A level between the two sorts moves the passivant, which may have a barrier. Bare: In HSE06 these atoms have left their sites in the clean stack, by up to 3.7 Å: in charge +5, N271, Ga6, O246 and O266; in charge +4, N271, Ga6, Zn60, O246 and O266; in charge +3 and +2, O266. The energies and levels of such a charge include that rearrangement. Bare: In charge +4 the atoms ended in different forms in HSE06 and r²SCAN, so part of their difference is one of structure. Bare: In HSE06's charge +4 the stack has rebonded well beyond the defect, and an atom over 5 Å away has moved by over 1 Å. Its energy and levels include that rearrangement. With the passivant: In HSE06 these atoms have left their sites in the clean stack, by up to 3.7 Å: in charge +6 and +5, N271, Ga6, Zn60, O246 and O266; in charge +4, N271, Ga6, Zn60, O224, O246 and O266; in charge +3, O266; in charge +2, N271 and O246. The energies and levels of such a charge include that rearrangement. With the passivant: In charge +6 the atoms ended in different forms in HSE06 and r²SCAN, so part of their difference is one of structure. With the passivant: In HSE06's charge +6, +5 and +4 the stack has rebonded well beyond the defect, and an atom over 5 Å away has moved by over 1 Å. Its energy and levels include that rearrangement. ", "HSE06": 1.7, "HISS": 2.1}, {"member": "at a depth of 2.5 Å (O74, which was bonded to two Ga and one Zn)", "note": "In HSE06 these two charges are never the lowest together. In HSE06's charge +6, +5, +4, +3 and +2 the passivant isn't bonded to N271, as it is in the rest. A level between the two sorts moves the passivant, which may have a barrier. Bare: In HSE06 these atoms have left their sites in the clean stack, by up to 3.0 Å: in charge +5 and +4, Zn60, O81 and O140; in charge +3, N271 and O81; in charge +2 and +1, O81. The energies and levels of such a charge include that rearrangement. Bare: In HSE06's charge +5 and +4 the stack has rebonded well beyond the defect, and an atom over 5 Å away has moved by over 1 Å. Its energy and levels include that rearrangement. With the passivant: In HSE06 these atoms have left their sites in the clean stack, by up to 3.1 Å: in charge +6, +5 and +4, Zn60, O81 and O140; in charge +3 and +2, O81. The energies and levels of such a charge include that rearrangement. With the passivant: In HSE06's charge +6, +5 and +4 the stack has rebonded well beyond the defect, and an atom over 5 Å away has moved by over 1 Å. Its energy and levels include that rearrangement. With the passivant: In HSE06 the far atoms' potential fits the model of charge +6 and +5 poorly, so its correction is less sure."}, {"member": "at a depth of 6.5 Å (O75, which was bonded to two In and two Zn)", "note": "In HSE06 these two charges are never the lowest together. In HSE06's charge +6, +5, +4, +3, +2 and 0 the passivant isn't bonded to N271, as it is in the rest. A level between the two sorts moves the passivant, which may have a barrier. This site's other passivants may count from the higher form, so their energies needn't compare with these. Bare: In HSE06 these atoms have left their sites in the clean stack, by up to 2.7 Å: in charge +5, N271, Ga6, Zn41 and O266; in charge +4, N271 and O224; in charge +3, +2 and +1, N271, Zn41 and O224. The energies and levels of such a charge include that rearrangement. With the passivant: In HSE06 these atoms have left their sites in the clean stack, by up to 3.1 Å: in charge +6 and +5, N271, Ga6, Zn41 and O266; in charge +4, +3 and +2, N271, Zn41 and O224. The energies and levels of such a charge include that rearrangement. With the passivant: In HSE06's charge +5, +4 and +3 the stack has rebonded well beyond the defect, and an atom over 5 Å away has moved by over 1 Å. Its energy and levels include that rearrangement. ", "HSE06": 1.68, "HISS": 2.15, "TASK": 1.2, "r²SCAN": 0.85}]}, {"quantity": "the level +3/+2 with the passivant, in eV over the valence edge of amorphous InGaZnO₄", "methods_and_checks": ["Plane-wave PAW DFT, with waves that fade out about a cutoff of 510 eV and end at 561, the one k-point (¼, ¼, ¼) and 0.01 eV of Gaussian smearing. The meta-GGA r²SCAN and the screened hybrid HSE06 each relaxed all the atoms, at a fixed lattice. The learned potential PET-MAD proposed the forms. Each defect is in its lowest held charge, and a group such as OH is whole unless a note says otherwise. A layer's band edges are calculated apart, in the same functional on a k-mesh, and lined up by the potential at its inner atoms. They are the bulk material's, and lack a thin layer's confinement, though a monolayer's are those of the lone sheet. A crystal's have r²SCAN's shift from spin–orbit coupling, which nothing else has, and a glass's lie in the tails of its bands. Against 10 measured activation energies of H₂'s reaction with dangling bonds and of the H's loss, with zero-point terms, HSE06 was 0.35 eV off on average (16% of their size). That missed our marks, but beat predicting no change between like cases. The others' mean misses were: HISS 0.36 eV (17%), r²SCAN 0.39 eV (18%). At the Si and Ge of a channel, its barriers counted from H₂ in the gas were on average 0.33 eV too low (21%), and its energies to free an H atom 0.48 eV too high (18%). Some of the measured barriers count from H₂ dissolved in the oxide, which could move that first error by 0.1 eV (6%) either way. Those are all in Si, SiGe, SiC or SiO₂, and no other material's, passivant's or step's energy was checked. r²SCAN's anharmonic X–H stretches were on average 2.6% from 12 measured ones, some of them on free surfaces. That failed our check, as it did no better between like cases than predicting no change. Against 10 measured levels of dangling bonds at Si and SiC under SiO₂, HSE06 was 0.58 eV off on average (28% of the gap). That failed our check, as it did no better between like cases than predicting no change. On Si its +1/0 levels were on average 0.31 eV too low (28%), and its 0/−1 levels 0.13 eV too high (12%). On SiC those of a C adatom over a second-layer C, which may not be the measured centre, were 2.01 eV too high (62%). Against 46 measured levels of main-group defects in bulk crystals, placed in the middle of such stacks' channels, HSE06 gave a value for 43, and was 0.13 eV off on average (7% of the gap). That missed our marks, but beat predicting no change between like cases. Against 24 measured levels of transition metals placed likewise, HSE06 was 0.18 eV off on average (13% of the gap). That passed our check. Against 9 measured levels in insulators, which are less surely assigned, HSE06 gave a value for 7, and was 0.54 eV off on average (8% of the insulator's calculated gap), mostly too low. That missed our marks, but beat predicting no change between like cases. Against 36 measured valence offsets at insulators, HSE06 was 0.73 eV off on average (36% of their size), mostly too low. That missed our marks, but beat predicting no change between like cases. HSE06's isotropic hyperfine couplings were a median of 22% from 9 measured ones. That missed our marks, but beat predicting no change between like cases."], "members": [{"member": "at a depth of 0.2 Å (O216, which was bonded to one Al, one Ga and one Zn)", "note": "In HSE06 these two charges are never the lowest together. In HSE06's charge +6, +5, +4, +3 and +1 the passivant isn't bonded to N271, as it is in the rest. A level between the two sorts moves the passivant, which may have a barrier. Bare: In HSE06 these atoms have left their sites in the clean stack, by up to 3.7 Å: in charge +5, N271, Ga6, O246 and O266; in charge +4, N271, Ga6, Zn60, O246 and O266; in charge +3 and +2, O266. The energies and levels of such a charge include that rearrangement. Bare: In charge +4 the atoms ended in different forms in HSE06 and r²SCAN, so part of their difference is one of structure. Bare: In HSE06's charge +4 the stack has rebonded well beyond the defect, and an atom over 5 Å away has moved by over 1 Å. Its energy and levels include that rearrangement. With the passivant: In HSE06 these atoms have left their sites in the clean stack, by up to 3.7 Å: in charge +6 and +5, N271, Ga6, Zn60, O246 and O266; in charge +4, N271, Ga6, Zn60, O224, O246 and O266; in charge +3, O266; in charge +2, N271 and O246. The energies and levels of such a charge include that rearrangement. With the passivant: In charge +6 the atoms ended in different forms in HSE06 and r²SCAN, so part of their difference is one of structure. With the passivant: In HSE06's charge +6, +5 and +4 the stack has rebonded well beyond the defect, and an atom over 5 Å away has moved by over 1 Å. Its energy and levels include that rearrangement. ", "HSE06": 1.82, "HISS": 2.5, "TASK": 0.61, "r²SCAN": 0.82}, {"member": "at a depth of 2.5 Å (O74, which was bonded to two Ga and one Zn)", "note": "In HSE06 these two charges are never the lowest together. In HSE06's charge +6, +5, +4, +3 and +2 the passivant isn't bonded to N271, as it is in the rest. A level between the two sorts moves the passivant, which may have a barrier. Bare: In HSE06 these atoms have left their sites in the clean stack, by up to 3.0 Å: in charge +5 and +4, Zn60, O81 and O140; in charge +3, N271 and O81; in charge +2 and +1, O81. The energies and levels of such a charge include that rearrangement. Bare: In HSE06's charge +5 and +4 the stack has rebonded well beyond the defect, and an atom over 5 Å away has moved by over 1 Å. Its energy and levels include that rearrangement. With the passivant: In HSE06 these atoms have left their sites in the clean stack, by up to 3.1 Å: in charge +6, +5 and +4, Zn60, O81 and O140; in charge +3 and +2, O81. The energies and levels of such a charge include that rearrangement. With the passivant: In HSE06's charge +6, +5 and +4 the stack has rebonded well beyond the defect, and an atom over 5 Å away has moved by over 1 Å. Its energy and levels include that rearrangement. With the passivant: In HSE06 the far atoms' potential fits the model of charge +6 and +5 poorly, so its correction is less sure.", "HSE06": 1.51, "HISS": 2.15, "TASK": 0.6, "r²SCAN": 0.61}, {"member": "at a depth of 6.5 Å (O75, which was bonded to two In and two Zn)", "note": "In HSE06 these two charges are never the lowest together. In HSE06's charge +6, +5, +4, +3, +2 and 0 the passivant isn't bonded to N271, as it is in the rest. A level between the two sorts moves the passivant, which may have a barrier. This site's other passivants may count from the higher form, so their energies needn't compare with these. Bare: In HSE06 these atoms have left their sites in the clean stack, by up to 2.7 Å: in charge +5, N271, Ga6, Zn41 and O266; in charge +4, N271 and O224; in charge +3, +2 and +1, N271, Zn41 and O224. The energies and levels of such a charge include that rearrangement. With the passivant: In HSE06 these atoms have left their sites in the clean stack, by up to 3.1 Å: in charge +6 and +5, N271, Ga6, Zn41 and O266; in charge +4, +3 and +2, N271, Zn41 and O224. The energies and levels of such a charge include that rearrangement. With the passivant: In HSE06's charge +5, +4 and +3 the stack has rebonded well beyond the defect, and an atom over 5 Å away has moved by over 1 Å. Its energy and levels include that rearrangement. ", "HSE06": 2.07, "HISS": 2.72, "TASK": 1.09, "r²SCAN": 1.12}], "agreement": {"margin": 0.05, "HISS against HSE06": {"on_each_member's_sign": {"agree": 3, "disagree": 0}, "on_each_pair's_order": {"agree": 3, "disagree": 0}, "mean_difference": 0.657, "mean_absolute_difference_as_percent_of_the_mean_size": 36.5, "mean_absolute_difference_in_changes_between_members_as_percent_of_their_mean_size": 7.1}, "TASK against HSE06": {"on_each_member's_sign": {"agree": 3, "disagree": 0}, "on_each_pair's_order": {"agree": 2, "disagree": 0, "too_close_to_tell": 1}, "mean_difference": -1.03, "mean_absolute_difference_as_percent_of_the_mean_size": 57.4, "mean_absolute_difference_in_changes_between_members_as_percent_of_their_mean_size": 53.6}, "r²SCAN against HSE06": {"on_each_member's_sign": {"agree": 3, "disagree": 0}, "on_each_pair's_order": {"agree": 3, "disagree": 0}, "mean_difference": -0.95, "mean_absolute_difference_as_percent_of_the_mean_size": 52.8, "mean_absolute_difference_in_changes_between_members_as_percent_of_their_mean_size": 17.9}}}, {"quantity": "the level +2/+1 with the passivant, in eV over the valence edge of amorphous InGaZnO₄", "methods_and_checks": ["Plane-wave PAW DFT, with waves that fade out about a cutoff of 510 eV and end at 561, the one k-point (¼, ¼, ¼) and 0.01 eV of Gaussian smearing. The meta-GGA r²SCAN and the screened hybrid HSE06 each relaxed all the atoms, at a fixed lattice. The learned potential PET-MAD proposed the forms. Each defect is in its lowest held charge, and a group such as OH is whole unless a note says otherwise. A layer's band edges are calculated apart, in the same functional on a k-mesh, and lined up by the potential at its inner atoms. They are the bulk material's, and lack a thin layer's confinement, though a monolayer's are those of the lone sheet. A crystal's have r²SCAN's shift from spin–orbit coupling, which nothing else has, and a glass's lie in the tails of its bands. Against 10 measured activation energies of H₂'s reaction with dangling bonds and of the H's loss, with zero-point terms, HSE06 was 0.35 eV off on average (16% of their size). That missed our marks, but beat predicting no change between like cases. The others' mean misses were: HISS 0.36 eV (17%), r²SCAN 0.39 eV (18%). At the Si and Ge of a channel, its barriers counted from H₂ in the gas were on average 0.33 eV too low (21%), and its energies to free an H atom 0.48 eV too high (18%). Some of the measured barriers count from H₂ dissolved in the oxide, which could move that first error by 0.1 eV (6%) either way. Those are all in Si, SiGe, SiC or SiO₂, and no other material's, passivant's or step's energy was checked. r²SCAN's anharmonic X–H stretches were on average 2.6% from 12 measured ones, some of them on free surfaces. That failed our check, as it did no better between like cases than predicting no change. Against 10 measured levels of dangling bonds at Si and SiC under SiO₂, HSE06 was 0.58 eV off on average (28% of the gap). That failed our check, as it did no better between like cases than predicting no change. On Si its +1/0 levels were on average 0.31 eV too low (28%), and its 0/−1 levels 0.13 eV too high (12%). On SiC those of a C adatom over a second-layer C, which may not be the measured centre, were 2.01 eV too high (62%). Against 46 measured levels of main-group defects in bulk crystals, placed in the middle of such stacks' channels, HSE06 gave a value for 43, and was 0.13 eV off on average (7% of the gap). That missed our marks, but beat predicting no change between like cases. Against 24 measured levels of transition metals placed likewise, HSE06 was 0.18 eV off on average (13% of the gap). That passed our check. Against 9 measured levels in insulators, which are less surely assigned, HSE06 gave a value for 7, and was 0.54 eV off on average (8% of the insulator's calculated gap), mostly too low. That missed our marks, but beat predicting no change between like cases. Against 36 measured valence offsets at insulators, HSE06 was 0.73 eV off on average (36% of their size), mostly too low. That missed our marks, but beat predicting no change between like cases. HSE06's isotropic hyperfine couplings were a median of 22% from 9 measured ones. That missed our marks, but beat predicting no change between like cases."], "members": [{"member": "at a depth of 0.2 Å (O216, which was bonded to one Al, one Ga and one Zn)", "note": "In HSE06 these two charges are never the lowest together. In HSE06's charge +6, +5, +4, +3 and +1 the passivant isn't bonded to N271, as it is in the rest. A level between the two sorts moves the passivant, which may have a barrier. Bare: In HSE06 these atoms have left their sites in the clean stack, by up to 3.7 Å: in charge +5, N271, Ga6, O246 and O266; in charge +4, N271, Ga6, Zn60, O246 and O266; in charge +3 and +2, O266. The energies and levels of such a charge include that rearrangement. Bare: In charge +4 the atoms ended in different forms in HSE06 and r²SCAN, so part of their difference is one of structure. Bare: In HSE06's charge +4 the stack has rebonded well beyond the defect, and an atom over 5 Å away has moved by over 1 Å. Its energy and levels include that rearrangement. With the passivant: In HSE06 these atoms have left their sites in the clean stack, by up to 3.7 Å: in charge +6 and +5, N271, Ga6, Zn60, O246 and O266; in charge +4, N271, Ga6, Zn60, O224, O246 and O266; in charge +3, O266; in charge +2, N271 and O246. The energies and levels of such a charge include that rearrangement. With the passivant: In charge +6 the atoms ended in different forms in HSE06 and r²SCAN, so part of their difference is one of structure. With the passivant: In HSE06's charge +6, +5 and +4 the stack has rebonded well beyond the defect, and an atom over 5 Å away has moved by over 1 Å. Its energy and levels include that rearrangement. ", "HSE06": 2.1, "HISS": 2.56, "TASK": 1.02, "r²SCAN": 1.09}, {"member": "at a depth of 2.5 Å (O74, which was bonded to two Ga and one Zn)", "note": "In HSE06 these two charges are never the lowest together. In HSE06's charge +6, +5, +4, +3 and +2 the passivant isn't bonded to N271, as it is in the rest. A level between the two sorts moves the passivant, which may have a barrier. Bare: In HSE06 these atoms have left their sites in the clean stack, by up to 3.0 Å: in charge +5 and +4, Zn60, O81 and O140; in charge +3, N271 and O81; in charge +2 and +1, O81. The energies and levels of such a charge include that rearrangement. Bare: In HSE06's charge +5 and +4 the stack has rebonded well beyond the defect, and an atom over 5 Å away has moved by over 1 Å. Its energy and levels include that rearrangement. With the passivant: In HSE06 these atoms have left their sites in the clean stack, by up to 3.1 Å: in charge +6, +5 and +4, Zn60, O81 and O140; in charge +3 and +2, O81. The energies and levels of such a charge include that rearrangement. With the passivant: In HSE06's charge +6, +5 and +4 the stack has rebonded well beyond the defect, and an atom over 5 Å away has moved by over 1 Å. Its energy and levels include that rearrangement. With the passivant: In HSE06 the far atoms' potential fits the model of charge +6 and +5 poorly, so its correction is less sure.", "HSE06": 1.88, "HISS": 2.17, "TASK": 0.64, "r²SCAN": 0.77}, {"member": "at a depth of 6.5 Å (O75, which was bonded to two In and two Zn)", "note": "In HSE06 these two charges are never the lowest together. In HSE06's charge +6, +5, +4, +3, +2 and 0 the passivant isn't bonded to N271, as it is in the rest. A level between the two sorts moves the passivant, which may have a barrier. This site's other passivants may count from the higher form, so their energies needn't compare with these. Bare: In HSE06 these atoms have left their sites in the clean stack, by up to 2.7 Å: in charge +5, N271, Ga6, Zn41 and O266; in charge +4, N271 and O224; in charge +3, +2 and +1, N271, Zn41 and O224. The energies and levels of such a charge include that rearrangement. With the passivant: In HSE06 these atoms have left their sites in the clean stack, by up to 3.1 Å: in charge +6 and +5, N271, Ga6, Zn41 and O266; in charge +4, +3 and +2, N271, Zn41 and O224. The energies and levels of such a charge include that rearrangement. With the passivant: In HSE06's charge +5, +4 and +3 the stack has rebonded well beyond the defect, and an atom over 5 Å away has moved by over 1 Å. Its energy and levels include that rearrangement. ", "HSE06": 2.72, "HISS": 3.07, "TASK": 1.65, "r²SCAN": 1.7}], "agreement": {"margin": 0.05, "HISS against HSE06": {"on_each_member's_sign": {"agree": 3, "disagree": 0}, "on_each_pair's_order": {"agree": 3, "disagree": 0}, "mean_difference": 0.367, "mean_absolute_difference_as_percent_of_the_mean_size": 16.4, "mean_absolute_difference_in_changes_between_members_as_percent_of_their_mean_size": 20.2}, "TASK against HSE06": {"on_each_member's_sign": {"agree": 3, "disagree": 0}, "on_each_pair's_order": {"agree": 3, "disagree": 0}, "mean_difference": -1.13, "mean_absolute_difference_as_percent_of_the_mean_size": 50.6, "mean_absolute_difference_in_changes_between_members_as_percent_of_their_mean_size": 20.2}, "r²SCAN against HSE06": {"on_each_member's_sign": {"agree": 3, "disagree": 0}, "on_each_pair's_order": {"agree": 3, "disagree": 0}, "mean_difference": -1.05, "mean_absolute_difference_as_percent_of_the_mean_size": 46.9, "mean_absolute_difference_in_changes_between_members_as_percent_of_their_mean_size": 11.9}}}, {"quantity": "the level +1/0 with the passivant, in eV over the valence edge of amorphous InGaZnO₄", "methods_and_checks": ["Plane-wave PAW DFT, with waves that fade out about a cutoff of 510 eV and end at 561, the one k-point (¼, ¼, ¼) and 0.01 eV of Gaussian smearing. The meta-GGA r²SCAN and the screened hybrid HSE06 each relaxed all the atoms, at a fixed lattice. The learned potential PET-MAD proposed the forms. Each defect is in its lowest held charge, and a group such as OH is whole unless a note says otherwise. A layer's band edges are calculated apart, in the same functional on a k-mesh, and lined up by the potential at its inner atoms. They are the bulk material's, and lack a thin layer's confinement, though a monolayer's are those of the lone sheet. A crystal's have r²SCAN's shift from spin–orbit coupling, which nothing else has, and a glass's lie in the tails of its bands. Against 10 measured activation energies of H₂'s reaction with dangling bonds and of the H's loss, with zero-point terms, HSE06 was 0.35 eV off on average (16% of their size). That missed our marks, but beat predicting no change between like cases. The others' mean misses were: HISS 0.36 eV (17%), r²SCAN 0.39 eV (18%). At the Si and Ge of a channel, its barriers counted from H₂ in the gas were on average 0.33 eV too low (21%), and its energies to free an H atom 0.48 eV too high (18%). Some of the measured barriers count from H₂ dissolved in the oxide, which could move that first error by 0.1 eV (6%) either way. Those are all in Si, SiGe, SiC or SiO₂, and no other material's, passivant's or step's energy was checked. r²SCAN's anharmonic X–H stretches were on average 2.6% from 12 measured ones, some of them on free surfaces. That failed our check, as it did no better between like cases than predicting no change. Against 10 measured levels of dangling bonds at Si and SiC under SiO₂, HSE06 was 0.58 eV off on average (28% of the gap). That failed our check, as it did no better between like cases than predicting no change. On Si its +1/0 levels were on average 0.31 eV too low (28%), and its 0/−1 levels 0.13 eV too high (12%). On SiC those of a C adatom over a second-layer C, which may not be the measured centre, were 2.01 eV too high (62%). Against 46 measured levels of main-group defects in bulk crystals, placed in the middle of such stacks' channels, HSE06 gave a value for 43, and was 0.13 eV off on average (7% of the gap). That missed our marks, but beat predicting no change between like cases. Against 24 measured levels of transition metals placed likewise, HSE06 was 0.18 eV off on average (13% of the gap). That passed our check. Against 9 measured levels in insulators, which are less surely assigned, HSE06 gave a value for 7, and was 0.54 eV off on average (8% of the insulator's calculated gap), mostly too low. That missed our marks, but beat predicting no change between like cases. Against 36 measured valence offsets at insulators, HSE06 was 0.73 eV off on average (36% of their size), mostly too low. That missed our marks, but beat predicting no change between like cases. HSE06's isotropic hyperfine couplings were a median of 22% from 9 measured ones. That missed our marks, but beat predicting no change between like cases."], "members": [{"member": "at a depth of 0.2 Å (O216, which was bonded to one Al, one Ga and one Zn)", "note": "In HSE06 these two charges are never the lowest together. In HSE06's charge +6, +5, +4, +3 and +1 the passivant isn't bonded to N271, as it is in the rest. A level between the two sorts moves the passivant, which may have a barrier. Bare: In HSE06 these atoms have left their sites in the clean stack, by up to 3.7 Å: in charge +5, N271, Ga6, O246 and O266; in charge +4, N271, Ga6, Zn60, O246 and O266; in charge +3 and +2, O266. The energies and levels of such a charge include that rearrangement. Bare: In charge +4 the atoms ended in different forms in HSE06 and r²SCAN, so part of their difference is one of structure. Bare: In HSE06's charge +4 the stack has rebonded well beyond the defect, and an atom over 5 Å away has moved by over 1 Å. Its energy and levels include that rearrangement. With the passivant: In HSE06 these atoms have left their sites in the clean stack, by up to 3.7 Å: in charge +6 and +5, N271, Ga6, Zn60, O246 and O266; in charge +4, N271, Ga6, Zn60, O224, O246 and O266; in charge +3, O266; in charge +2, N271 and O246. The energies and levels of such a charge include that rearrangement. With the passivant: In charge +6 the atoms ended in different forms in HSE06 and r²SCAN, so part of their difference is one of structure. With the passivant: In HSE06's charge +6, +5 and +4 the stack has rebonded well beyond the defect, and an atom over 5 Å away has moved by over 1 Å. Its energy and levels include that rearrangement. ", "HSE06": 1.13, "HISS": 1.69, "TASK": 0.13}, {"member": "at a depth of 2.5 Å (O74, which was bonded to two Ga and one Zn)", "note": "In HSE06 these two charges are never the lowest together. In HSE06's charge +6, +5, +4, +3 and +2 the passivant isn't bonded to N271, as it is in the rest. A level between the two sorts moves the passivant, which may have a barrier. Bare: In HSE06 these atoms have left their sites in the clean stack, by up to 3.0 Å: in charge +5 and +4, Zn60, O81 and O140; in charge +3, N271 and O81; in charge +2 and +1, O81. The energies and levels of such a charge include that rearrangement. Bare: In HSE06's charge +5 and +4 the stack has rebonded well beyond the defect, and an atom over 5 Å away has moved by over 1 Å. Its energy and levels include that rearrangement. With the passivant: In HSE06 these atoms have left their sites in the clean stack, by up to 3.1 Å: in charge +6, +5 and +4, Zn60, O81 and O140; in charge +3 and +2, O81. The energies and levels of such a charge include that rearrangement. With the passivant: In HSE06's charge +6, +5 and +4 the stack has rebonded well beyond the defect, and an atom over 5 Å away has moved by over 1 Å. Its energy and levels include that rearrangement. With the passivant: In HSE06 the far atoms' potential fits the model of charge +6 and +5 poorly, so its correction is less sure.", "HSE06": 0.87, "TASK": -0.08, "r²SCAN": 0.09}, {"member": "at a depth of 6.5 Å (O75, which was bonded to two In and two Zn)", "note": "In HSE06 these two charges are never the lowest together. In HSE06's charge +6, +5, +4, +3, +2 and 0 the passivant isn't bonded to N271, as it is in the rest. A level between the two sorts moves the passivant, which may have a barrier. This site's other passivants may count from the higher form, so their energies needn't compare with these. Bare: In HSE06 these atoms have left their sites in the clean stack, by up to 2.7 Å: in charge +5, N271, Ga6, Zn41 and O266; in charge +4, N271 and O224; in charge +3, +2 and +1, N271, Zn41 and O224. The energies and levels of such a charge include that rearrangement. With the passivant: In HSE06 these atoms have left their sites in the clean stack, by up to 3.1 Å: in charge +6 and +5, N271, Ga6, Zn41 and O266; in charge +4, +3 and +2, N271, Zn41 and O224. The energies and levels of such a charge include that rearrangement. With the passivant: In HSE06's charge +5, +4 and +3 the stack has rebonded well beyond the defect, and an atom over 5 Å away has moved by over 1 Å. Its energy and levels include that rearrangement. ", "HISS": 1.68, "TASK": 0.05, "r²SCAN": 0.19}]}]}